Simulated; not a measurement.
{"formula": "ScIr2Ga", "space_group": "Fm-3m", "property": "relaxed structure and formation energy", "method": {"name": "r²SCAN", "program": "our DFT code", "known_error": "On alloys and other crystals with few anions or none in our tests, it missed measured formation enthalpies by 0.05 eV per atom and volumes by 1.5% on average. Its competing phases and elements may have used any of our builds. Put on one zero, their energies agreed within 0.13 meV per atom in nine of ten, but about one magnetic run in fifty ended in another state."}, "notes": ["A learned potential took the relaxation's first steps, and DFT finished it. No distortion of lower symmetry was looked for, except any that an order of spins or orbitals brings, so the crystal may be unstable against one.", "The values with spin–orbit coupling rest on a further run, with no atom moved. All the others leave it out. In our tests on six compounds, our DFT code and VASP differed by 0.01 eV per atom on average in the coupling's effect on the formation energy.", "The hull is built from a list of measured and predicted phases of these elements, in the same method. Most of those were relaxed by a learned potential and then loosely by DFT, which in a few left the potential's cell as it was.", "In our tests the cohesive energies of 22 transition metals missed by 0.4 eV per atom on average, and a compound carries its elements' errors in proportion.", "The states at the Fermi level are averaged over about 0.1 eV.", "The formation energy is relative to hcp Sc (ferromagnetic in r²SCAN, unlike the real metal; the moments lower that metal by about 40 meV per Sc atom), fcc Ir and α-Ga.", "Our list of phases has no other structure of this formula, so none was compared.", "The relaxed crystal is itself among the listed phases, one from the Materials Project."], "structure": {"cell": {"a": 6.213}, "sites": [["Sc", "4a", 0, 0, 0], ["Ir", "8c", 0.25, 0.25, 0.25], ["Ga", "4b", 0.5, 0.5, 0.5]], "relaxed_in": "r²SCAN", "before_relaxation": {"source": "a calculated one from the Open Quantum Materials Database", "space_group": "Fm-3m", "cell": {"a": 6.261}, "sites": [["Sc", "4a", 0, 0, 0], ["Ir", "8c", 0.25, 0.25, 0.25], ["Ga", "4b", 0.5, 0.5, 0.5]]}}, "values": {"formation_energy_eV_per_atom": -0.872, "energy_above_hull_meV_per_atom": 0, "cohesive_energy_eV_per_atom": 6.15, "band_gap_eV": 0.0, "states_at_fermi_level_per_eV_per_atom": 0.08, "unenhanced_sommerfeld_coefficient_mJ_per_K2_per_mol_of_atoms": 0.2, "density_g_per_cm3": 13.82, "volume_Å3_per_atom": 14.99, "magnetic_order": "none", "formation_energy_with_spin_orbit_eV_per_atom": -0.845, "band_gap_with_spin_orbit_eV": 0.0, "states_at_fermi_level_with_spin_orbit_per_eV_per_atom": 0.1, "dimensions_of_bonding": 3, "is_polar": false, "nearest_neighbours_Å": {"Ir–Ga": 2.69, "Sc–Ir": 2.69}, "neighbours": {"Sc": "8 Ir at 2.69 Å and 6 Ga at 3.11 Å", "Ir": "4 Ga at 2.69 Å, 4 Sc at 2.69 Å and 6 Ir at 3.11 Å", "Ga": "8 Ir at 2.69 Å and 6 Sc at 3.11 Å"}, "lowest_mixture_of_other_formulas": [{"formula": "Sc3Ir5Ga2", "space_group": "R-3m", "share_of_atoms": 0.5, "formation_energy_eV_per_atom": -0.912, "structure_is_from": "our own calculations"}, {"formula": "Sc2Ir5Ga3", "space_group": "R-3m", "share_of_atoms": 0.5, "formation_energy_eV_per_atom": -0.787, "structure_is_from": "our own calculations"}], "energy_above_that_mixture_meV_per_atom": -23}, "notes_on_the_results": {"notes": ["No lower state came from starting with parallel spins.", "Its electrons could fill whole bands, but these overlap the next by at least 0.72 eV."]}, "run_times": {"relaxation_and_ground_state": ["The learned potential PET-MAD, first guess at the structure, which DFT may not use (4 atoms): 9 s on 4 vCPUs (AMD EPYC).", "Our DFT code, r²SCAN single point, 4 runs (4 atoms): from 5 s (5×5×5 k-mesh, spin-polarised) to 5 s (8×8×8 k-mesh, spin-polarised, light settings) on 4 vCPUs, summing to 20 s.", "Our DFT code, r²SCAN relaxation, 2 runs (4 atoms): 9 s (9×9×9 k-mesh, 4 steps) and 9 s (15×15×15 k-mesh, 2 steps) on 4 vCPUs (AMD EPYC).", "Our DFT code, r²SCAN single point with band energies (4 atoms, 9×9×9 k-mesh, bands at 132 k-points): 7 s on 4 vCPUs (AMD EPYC).", "Our DFT code, r²SCAN single point with density of states (4 atoms, 13×13×13 k-mesh): 9 s on 4 vCPUs (AMD EPYC).", "Our DFT code, r²SCAN+SOC single point with density of states (4 atoms, 13×13×13 k-mesh): 8 s on 16 vCPUs (AMD EPYC).", "Together these used 6.3 vCPU-minutes."]}}